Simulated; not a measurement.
{"formula": "ReIr3", "space_group": "P6_3/mmc", "property": "electric field gradients and quadrupole couplings", "method": {"name": "r²SCAN", "program": "dft", "known_error": "These runs use's own PAW data, which differ from the ground state's."}, "notes": ["The gradients are for atoms at rest. Vzz is the tensor's principal value of largest size. A coupling is the size of eQVzz/h, for the isotope's tabulated quadrupole moment Q (Stone, IAEA, INDC(NDS)-0833, 2021).", "Spin–orbit coupling is left out, which can move the gradients at and beside Re and Ir. In our tests it moved some heavy elements' by next to nothing, and Bi's in Bi₂Se₃ by over half."], "caution": "Some of these results are doubtful; see the notes after them.", "structure": {"cell": {"a": 5.49, "c": 4.367}, "sites": [["Re", "2c", "1/3", "2/3", 0.25], ["Ir", "6h", 0.8327, 0.6654, 0.25]], "relaxed_in": "r²SCAN", "starting_structure": "a calculated one from the Materials Project"}, "values": {"sites": {"Re": {"Vzz_1e21_V_per_m2": -2.28, "asymmetry": 0.0, "isotope": "187Re", "quadrupole_coupling_size_MHz": 107, "highest_NQR_line_MHz": 32.1}, "Ir": {"Vzz_1e21_V_per_m2": 2.14, "asymmetry": 0.35, "Vzz_axis": "at right angles to c", "isotope": "191Ir", "quadrupole_coupling_size_MHz": 42.3, "highest_NQR_line_MHz": 21.6}}}, "ground_state": {"method": "r²SCAN", "program": "dft", "energy_above_hull_meV_per_atom": 53, "magnetic_order": "none"}, "notes_on_the_results": {"notes": ["By Löwdin's projections in the DFT code, Ir's d orbitals hold 7.85 electrons, and dxy + dx²−y² − (dxz + dyz)/2 − dz² is −0.03, with z along the axis of Vzz. These counts move charge from anions to cations, so they compare only between sites with like neighbours, and to about 0.03 electron. A positive imbalance makes Vzz more positive, but uneven p orbitals, which aren't counted, often outweigh it.", "The gradient at Ir is less sure than the known error says.", "At Re, a coarser mesh of k-points may change the gradient by up to a quarter, or by 0.04 × 10²¹ V/m² where it is small."]}, "run_times": {"this_property": ["r²SCAN single point with electric field gradients (8 atoms, 4,275 k-points): 83 s on 4 vCPUs (Intel Xeon).", "r²SCAN single point with electric field gradients on a coarser k-mesh as a check (8 atoms, 2,160 k-points): 46 s on 4 vCPUs (Intel Xeon).", "r²SCAN single point (8 atoms, 891 k-points): 13 s on 4 vCPUs (Intel Xeon).", "Together these used 9.5 vCPU-minutes."]}}